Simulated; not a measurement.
{"formula": "Ba2CdZnO2Te2", "space_group": "P3m1", "property": "electric field gradients and quadrupole couplings", "method": {"name": "r²SCAN+rVV10", "program": "dft", "known_error": "In our tests on 74 crystals, 83 quadrupole couplings of various elements lay typically 10% from the measured ones, and within 25% four times in five, though small ones can be far off."}, "notes": ["The gradients are for atoms at rest. Vzz is the tensor's principal value of largest size. A coupling is the size of eQVzz/h, for the isotope's tabulated quadrupole moment Q (Stone, IAEA, INDC(NDS)-0833, 2021). A site's number counts its element's sites in the structure's order.", "Spin–orbit coupling is left out, which can move the gradients at and beside Te. In our tests it moved some heavy elements' by next to nothing, and Bi's in Bi₂Se₃ by over half.", "The remaining notes are on the crystal's structure and ground state.", "The gap of an oxide of Zn, Cd, In or tetravalent Sn in r²SCAN+rVV10 is often half the real one.", "With spin–orbit coupling a gap in r²SCAN+rVV10 is usually too narrow, so it needn't be nearer the real one than the gap without."], "structure": {"cell": {"a": 4.364, "c": 12.924}, "sites": [["Ba", "1a", 0, 0, 0], ["Ba", "1b", "1/3", "2/3", 0.4855], ["Cd", "1c", "2/3", "1/3", 0.6978], ["Zn", "1c", "2/3", "1/3", 0.1976], ["O", "1c", "2/3", "1/3", 0.0516], ["O", "1c", "2/3", "1/3", 0.5338], ["Te", "1a", 0, 0, 0.2763], ["Te", "1b", "1/3", "2/3", 0.792]], "relaxed_in": "r²SCAN+rVV10", "starting_structure": "a calculated one from the Open Quantum Materials Database"}, "values": {"sites": {"Ba1": {"Vzz_1e21_V_per_m2": 12.2, "asymmetry": 0.0, "isotope": "137Ba", "quadrupole_coupling_size_MHz": 69.6, "highest_NQR_line_MHz": 34.8}, "Ba2": {"Vzz_1e21_V_per_m2": 16.3, "asymmetry": 0.0, "isotope": "137Ba", "quadrupole_coupling_size_MHz": 92.9, "highest_NQR_line_MHz": 46.5}, "Cd": {"Vzz_1e21_V_per_m2": -10.3, "asymmetry": 0.0}, "Zn": {"Vzz_1e21_V_per_m2": -7.55, "asymmetry": 0.0, "Vzz_axis": "along c (towards a neighbouring O)", "isotope": "67Zn", "quadrupole_coupling_size_MHz": 22.3, "highest_NQR_line_MHz": 6.69}, "O1": {"Vzz_1e21_V_per_m2": 5.86, "asymmetry": 0.0, "isotope": "17O", "quadrupole_coupling_size_MHz": 3.63, "highest_NQR_line_MHz": 1.09}, "O2": {"Vzz_1e21_V_per_m2": 7.04, "asymmetry": 0.0, "isotope": "17O", "quadrupole_coupling_size_MHz": 4.36, "highest_NQR_line_MHz": 1.31}, "Te1": {"Vzz_1e21_V_per_m2": -15.8, "asymmetry": 0.0}, "Te2": {"Vzz_1e21_V_per_m2": -3.01, "asymmetry": 0.0}}}, "ground_state": {"method": "r²SCAN+rVV10", "program": "dft", "energy_above_hull_meV_per_atom": 21, "magnetic_order": "none"}, "run_times": {"this_property": ["r²SCAN+rVV10 single point with electric field gradients (8 atoms, 225 k-points): 38 s on 4 vCPUs (Intel Xeon)."]}}